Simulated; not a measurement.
{"what": "The passage of one Ru atom through graphene with no defect, at 2% biaxial tension.", "series": ["Metals through graphene with no defect, at 2% biaxial tension (the metal changes)", "Ru through graphene with no defect, under biaxial tension (the strain changes)"], "method": "Plane-wave PAW DFT in our DFT code, with a smooth cutoff about 450 eV, Gaussian smearing of 0.05 eV, a dipole correction and a search for lower electronic states at each minimum and top. Structures, and every value that names no other method, are from r²SCAN+rVV10 on a shifted 2×2 k-mesh, at its own lattice constant. The values of HSE06+rVV10, rev-vdW-DF2, RPBE are single points at those structures, and not their own minima or saddles. HSE06's rVV10 has our DFT code's own fitted damping. RPBE has no dispersion. Each value under energies includes the change that r²SCAN+rVV10 gave on a shifted 4×4 k-mesh. The periodic cell is neutral, with one guest, and the sheet free-standing, with no substrate, metal film or field. Energies are static, with no zero-point or thermal terms, and with collinear spin and no spin–orbit coupling.", "search": "The learned potential PET-MAD-S 1.6 proposed the structures: it dropped the atom on up to ten spots of each face (or of one, where they're alike) and put it at 16 random places in the sheet, all within 2.3 Å of the cell's middle, and relaxed 9 ways through, of which 2 had their minima relaxed in DFT. The minima and tops given here were then relaxed in r²SCAN+rVV10, with every atom free and the cell fixed, the tops by a climbing elastic band. The atom was also dropped on any of the usual sites that those lacked in r²SCAN+rVV10 itself. The path is the lowest over all those hops, which may be joined through copies by symmetry. Hops that looked far lower than the highest weren't climbed. No path was tried on which the atom stays behind in place of one of the sheet's, so a lower route may exist.", "lab_check": "The barriers are unchecked, as we found no measured one for a metal's passage through a known opening. Against related measurements, mostly on supported sheets or bulk crystals, r²SCAN+rVV10 missed two of our marks. Taking a top under the free atom's energy plus 0.3 eV as passable, it gave 4 of 5 reported outcomes (3 of them inferred with DFT's help), but not the only one that was blocked, Au at bilayer silica. For K on graphene it gave a binding 46% (0.46 eV) stronger, and a height just over 7% lower, than those on graphite, against marks of 25% and 7%. It met our marks on 6 bond lengths in graphene's holes (1.2% off on average; 4 are EXAFS fits of N-doped carbon powders) and on adatoms' sites and magnetism (5 of 6 right, but not Co's site).", "known_errors": "The search can miss a lower path or minimum. A second one, with other random starts and twice the effort, moved 5 of 58 random cases' barriers by over 0.1 eV: one down by 0.4 eV (53%), and four up by 8 to 14%. Another learned potential led DFT to a barrier over 0.1 eV lower in 2 of 27 (by 4 to 5%), and to such a deeper minimum in 1 of 28 (by 7% of its binding). Cells about twice as large moved 10 barriers by 0.05 eV on average (1.5% of their mean, but 45% of the smallest), and their binding energies by up to 7%, though the cases that depend most on the k-mesh weren't among them. In 4 cases VASP, on the same structures, differed by up to 0.02 eV in the barrier (at most 8%) and up to 0.13 eV in the binding energy (29% of that one).", "definitions": "A minimum counts if the guest has pulled none of the sheet's atoms from its place, or else only where no other was found. A landing is the lowest such one that an atom dropped from that side relaxed into, which can lie within the sheet, or at which the proposed paths stopped at over 0.5 Å from the middle on that side, if the way from there has the same top. A barrier is the path's top over that landing, so it leaves out the energy to get away again afterwards. The binding energy is the free atom's and the empty sheet's, less that of the deepest minimum that counts, which needn't lie on the path. A height is over the sheet's middle plane, as that lies about the atom. The solid metal is hcp Ru.", "doubts": ["Some of these results are doubtful; see the notes after them."], "empty_sheet": {"cell": "C72", "unstrained_lattice_constant_A": 2.455, "faces_are_alike": true, "widest_straight_channel_radius_to_the_nuclei_A": 1.45, "buckling_A": 0.0, "cell_moment_muB": {"r²SCAN+rVV10": 0.0, "HSE06+rVV10": 0.0, "rev-vdW-DF2": 0.0, "RPBE": 0.0}, "work_function_of_the_upper_face_eV": 4.44}, "free_atom_moment_muB": {"r²SCAN+rVV10": 4.0, "HSE06+rVV10": 4.0, "rev-vdW-DF2": 4.0, "RPBE": 4.0}, "outcome": "In r²SCAN+rVV10 the cell's moment is 2 μB at the upper landing and 0 at the top, so the barrier assumes that the spin changes freely on the way.", "energies": {"barrier_from_above_eV": {"r²SCAN+rVV10": 7.46, "HSE06+rVV10": 8.24, "rev-vdW-DF2": 7.0, "RPBE": 7.15}, "binding_energy_eV": {"r²SCAN+rVV10": 1.7, "HSE06+rVV10": 1.62, "rev-vdW-DF2": 2.07, "RPBE": 1.17}, "top_over_the_free_atom_eV": {"r²SCAN+rVV10": 5.76, "HSE06+rVV10": 6.62, "rev-vdW-DF2": 4.93, "RPBE": 5.97}, "deepest_minimum_over_the_solid_metal_eV": {"r²SCAN+rVV10": 4.97}, "top_over_the_solid_metal_eV": {"r²SCAN+rVV10": 12.43}}, "agreement": {"barrier_from_above": "The 4 functionals span 1.24 eV (17% of r²SCAN+rVV10's value), and agree on the sign.", "binding_energy": "The 4 functionals span 0.90 eV (53% of r²SCAN+rVV10's value), and agree on the sign.", "top_over_the_free_atom": "The 4 functionals span 1.69 eV (29% of r²SCAN+rVV10's value), and agree on the sign."}, "rates": {"about": "log₁₀ of the passages a second of an atom at the upper landing, by Arrhenius's law with an assumed, and not calculated, attempt frequency of 10¹³ per second. It leaves out getting away on the far side, and the atom's leaving by easier ways.", "at_100_C": {"r²SCAN+rVV10": -87.8, "HSE06+rVV10": -98.3, "rev-vdW-DF2": -81.5, "RPBE": -83.6, "spread_in_decades": 16.7}, "at_400_C": {"r²SCAN+rVV10": -42.9, "HSE06+rVV10": -48.7, "rev-vdW-DF2": -39.4, "RPBE": -40.5, "spread_in_decades": 9.3}}, "landing_from_above": {"height_A": 1.7, "nearest_neighbours_A": {"C": [2.24, 2.24, 2.24, 2.24, 2.24, 2.24]}, "guest_hirshfeld_moment_muB": 1.72, "guest_bader_charge_e": 0.49, "largest_move_of_a_sheet_atom_A": 0.02, "cell_moment_muB": {"r²SCAN+rVV10": 2.0, "HSE06+rVV10": 2.0, "rev-vdW-DF2": 2.0, "RPBE": 2.0}, "work_function_of_the_upper_face_eV": 3.99}, "top_of_the_path": {"height_A": -0.15, "nearest_neighbours_A": {"C": [1.91, 1.93, 1.97, 1.98, 2.31, 2.35, 2.37, 2.37]}, "guest_hirshfeld_moment_muB": 0.24, "guest_bader_charge_e": 0.88, "sheet_bonds_opened": ["C–C from 1.45 to 3.07 Å", "C–C from 1.45 to 3.16 Å"], "largest_move_of_a_sheet_atom_A": 1.94, "cell_moment_muB": {"r²SCAN+rVV10": 0.0, "HSE06+rVV10": 0.0, "rev-vdW-DF2": 0.0, "RPBE": 0.0}, "work_function_of_the_upper_face_eV": 4.57, "energy_of_bending_the_sheet_alone_eV": 13.42}, "path": {"about": "From above to below, in r²SCAN+rVV10, without the finer mesh. Energies count from the landing from above, and the images' include the smearing's entropy.", "steps": [{"minimum_eV": 0.0, "height_A": 1.7, "nearest_neighbours_A": {"C": [2.24, 2.24, 2.24, 2.24, 2.24, 2.24]}}, {"hop": "climbed", "top_eV": 7.46, "images_height_A": [1.7, 1.67, 1.52, 1.24, 0.73, -0.15, -0.72, -1.16], "images_eV": [0.0, 0.34, 2.68, 5.44, 6.43, 7.46, 6.08, 4.48], "images_cell_moment_muB": [2.0, 2.0, 0.0, 0.0, 0.0, 0.0, 0.0, 0.0]}, {"minimum_eV": 4.48, "height_A": -1.16, "nearest_neighbours_A": {"C": [1.92, 1.92, 1.93, 1.93, 2.31, 2.31]}}, {"hop": "climbed", "top_eV": 4.76, "images_height_A": [-1.16, -1.4, -1.74, -1.73, -1.7], "images_eV": [4.48, 4.76, 1.37, 0.12, 0.0], "images_cell_moment_muB": [0.0, 0.0, 2.0, 2.0, 2.0]}, {"minimum_eV": 0.0, "height_A": -1.7, "nearest_neighbours_A": {"C": [2.24, 2.24, 2.24, 2.24, 2.24, 2.24]}}], "higher_paths_tops_eV": [8.49]}, "structures": {"about": "Cartesian positions in Å, from r²SCAN+rVV10, of the guest and of 24 of the sheet's atoms about its way.", "cell": [[15.023, 0.0, 0.0], [-7.512, 13.01, 0.0], [0.0, 0.0, 14.0]], "empty": ["C 0.00 1.45 0.00", "C 1.25 0.72 0.00", "C -1.25 3.61 0.00", "C 0.00 2.89 0.00", "C 2.50 -2.89 0.00", "C 1.25 -0.72 0.00", "C 2.50 -1.45 0.00", "C 2.50 1.45 0.00", "C 3.76 0.72 0.00", "C 1.25 3.61 0.00", "C 2.50 2.89 0.00", "C 3.76 -0.72 0.00", "C -3.76 0.72 0.00", "C -2.50 -2.89 0.00", "C -1.25 -3.61 0.00", "C -3.76 -0.72 0.00", "C -2.50 -1.45 0.00", "C -2.50 1.45 0.00", "C -1.25 0.72 0.00", "C -2.50 2.89 0.00", "C 0.00 -2.89 0.00", "C 1.25 -3.61 0.00", "C -1.25 -0.72 0.00", "C 0.00 -1.45 0.00"], "landing_from_above": ["Ru 0.00 0.00 1.69", "C 0.00 1.46 -0.02", "C 1.27 0.73 -0.02", "C -1.25 3.62 0.00", "C 0.00 2.91 0.00", "C 2.51 -2.90 0.00", "C 1.27 -0.73 -0.02", "C 2.52 -1.46 0.00", "C 2.52 1.46 0.00", "C 3.76 0.73 0.00", "C 1.25 3.62 0.00", "C 2.51 2.90 0.00", "C 3.76 -0.73 0.00", "C -3.76 0.73 0.00", "C -2.51 -2.90 0.00", "C -1.25 -3.62 0.00", "C -3.76 -0.73 0.00", "C -2.52 -1.46 0.00", "C -2.52 1.46 0.00", "C -1.27 0.73 -0.02", "C -2.51 2.90 0.00", "C 0.00 -2.91 0.00", "C 1.25 -3.62 0.00", "C -1.27 -0.73 -0.02", "C 0.00 -1.46 -0.02"], "top_of_the_path": ["Ru -0.41 -0.66 -0.47", "C 0.02 1.54 0.25", "C 1.33 0.79 0.24", "C -1.24 3.67 0.14", "C 0.03 2.97 0.17", "C 2.50 -2.87 -0.11", "C 1.40 -0.63 0.17", "C 2.56 -1.41 0.05", "C 2.56 1.51 0.16", "C 3.80 0.76 0.13", "C 1.28 3.66 0.16", "C 2.54 2.94 0.16", "C 3.80 -0.69 0.09", "C -3.73 0.73 -0.08", "C -2.53 -2.97 -0.03", "C -1.31 -3.68 -0.03", "C -3.74 -0.71 -0.22", "C -2.53 -1.57 -0.52", "C -2.50 1.51 0.09", "C -1.26 0.90 0.25", "C -2.50 2.95 0.11", "C -0.10 -3.00 -0.53", "C 1.25 -3.60 -0.23", "C -1.69 -1.55 -1.70", "C -0.46 -2.22 -1.68"]}, "notes_on_the_results": {"doubts": ["The program couldn't confirm that the top is a first-order saddle."]}, "run_times": ["relaxation with r²SCAN+rVV10 in our DFT code (2 atoms): 4 s on 8 vCPUs (AMD EPYC).", "starting structures, relaxed by the learned potential PET-MAD-S 1.6 (72 atoms): 87 s on 4 vCPUs (AMD EPYC).", "r²SCAN+rVV10 relaxations in our DFT code, with searches for lower electronic states, 8 runs (72 to 73 atoms): 101 to 372 s each on 16 vCPUs (AMD EPYC, Intel Xeon).", "a search for resting places and paths, by the learned potential PET-MAD-S 1.6 (73 atoms): 2,020 s on 8 vCPUs (AMD EPYC).", "r²SCAN+rVV10 climbing elastic band in our DFT code, with a search for lower electronic states at its top, 3 runs (73 atoms): 614 to 3,409 s each on 16 vCPUs (AMD EPYC).", "single points in our DFT code, with searches for lower electronic states, by r²SCAN+rVV10, rev-vdW-DF2, RPBE, 4 runs (1 to 73 atoms): 30 to 804 s each on 16 vCPUs (AMD EPYC).", "HSE06+rVV10 single point in our DFT code, started from r²SCAN+rVV10's, with searches for lower electronic states, 4 runs (1 to 73 atoms): 19 to 40 s each on one H200.", "single points in our DFT code, with searches for lower electronic states, by r²SCAN+rVV10 (72 atoms): 200 s on 16 vCPUs (AMD EPYC).", "r²SCAN+rVV10 relaxation of the solid metal in our DFT code (2 atoms): 10 s on 8 vCPUs (AMD EPYC)."]}